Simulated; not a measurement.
{"formula": "Rb2PbMgCl6", "space_group": "Fm-3m", "property": "refractive index and optical absorption", "method": {"name": "r²SCAN+rVV10 by independent particles, moved to HSE06's gap, without excitons, local fields, phonons or spin–orbit coupling", "program": "dft", "known_error": "In our tests on 54 crystals with direct gaps over 1.2 eV, it missed the refractive index measured below the gap by 3% on average, while Abbe numbers were about a quarter too high, and absorption near the edge was often only half the measured."}, "notes": ["The onsets share the error of HSE06's gap. In our tests on ten halides of Tl or Pb, HSE06 without spin–orbit coupling missed the measured gap by 0.3 eV on average, either way.", "In our tests on five halides of Tl or Pb, HSE06's gap with the coupling was 0.4 to 1.0 eV narrower than the measured one.", "The remaining notes are on the crystal's structure and ground state.", "Without spin–orbit coupling, the gap in r²SCAN+rVV10 of a halide of Tl or Pb is typically about 10% too narrow.", "With spin–orbit coupling a gap in r²SCAN+rVV10 is usually too narrow, so it needn't be nearer the real one than the gap without."], "caution": "Some of these results are doubtful; see the notes after them.", "structure": {"cell": {"a": 10.564}, "sites": [["Rb", "8c", 0.25, 0.25, 0.25], ["Pb", "4a", 0, 0, 0], ["Mg", "4b", 0.5, 0.5, 0.5], ["Cl", "24e", 0.2658, 0, 0]], "relaxed_in": "r²SCAN+rVV10", "starting_structure": "a calculated one from the Alexandria database"}, "values": {"refractive_index_at_long_wavelengths": 1.76, "electronic_permittivity": 3.11, "refractive_index_at_589_nm": 1.8, "abbe_number": 29, "onset_of_direct_absorption_at_1_per_μm_eV": 5.13, "onset_above_band_gap_eV": 0.34, "onset_of_direct_absorption_at_10_per_μm_eV": 5.23, "direct_absorption_at_589_nm_per_μm": 0, "efficiency_of_an_ideal_solar_cell_0.5_μm_thick_by_direct_absorption_percent": 0.0}, "ground_state": {"method": "r²SCAN+rVV10", "program": "dft", "energy_above_hull_meV_per_atom": 47, "magnetic_order": "none"}, "notes_on_the_results": {"notes": ["Every transition is moved up by 0.49 eV, which makes the least direct gap 5.13 eV, as in HSE06. The band gap in HSE06 is 4.79 eV, and without phonons nothing is absorbed between the two.", "The transition across r²SCAN+rVV10's least direct gap, at L, is allowed: its Kane energy 2|p|²/m is 2.20 eV, as a mean over polarisations.", "Up to 12 eV, the mean ε₂, smoothed by 0.1 eV, has peaks of 1.8 at 5.5 eV, 4.9 at 6.2 eV, 3.6 at 7.3 eV and 4.9 at 9.9 eV.", "Spin–orbit coupling, which is left out, narrows the least direct gap by 0.47 eV, and may move the onsets by as much."]}, "run_times": {"this_property": ["HSE06 single point with band energies (10 atoms, 16 k-points, bands at 2 k-points): 9 s on 16 vCPUs (Intel Xeon).", "r²SCAN+rVV10 single point with independent-particle optics (10 atoms, 4×4×4 k-mesh, 95 bands, k·p interpolation between the k-points): 46 s on 4 vCPUs (Intel Xeon).", "r²SCAN+rVV10 single point with independent-particle optics (10 atoms, 4×4×4 k-mesh, 1 k-point for the optics, 29 empty bands): 21 s on 4 vCPUs (Intel Xeon).", "Together these used 6.9 vCPU-minutes."]}}